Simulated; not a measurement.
{"formula": "VMnPd6", "space_group": "P4/mmm", "property": "magnetic moments under pressure", "method": {"name": "r²SCAN, from cells of slightly less and more volume with the shape and atoms relaxed, at 0 K", "program": "dft", "known_error": "In our tests of r²SCAN on three strongly magnetic metals, the net moment's fall with pressure was within 12% of the measured one in two of them, but three times too small in YFe₂, and in 29 crystals whose d ln m/d ln V was 1 or more, another meta-GGA found no magnetic order in half, and typically differed by a factor of two in the rest."}, "notes": ["The remaining notes are on the crystal's structure and ground state.", "r²SCAN can give a metal moments that are too large, or that the real one lacks, and can choose the wrong order."], "values": {"log_moment_slope_with_log_volume": 0.95, "hydrostatic_bulk_modulus_GPa": 169}, "structure": {"cell": {"a": 3.888, "c": 7.784}, "sites": [["V", "1a", 0, 0, 0], ["Mn", "1b", 0, 0, 0.5], ["Pd", "1c", 0.5, 0.5, 0], ["Pd", "1d", 0.5, 0.5, 0.5], ["Pd", "4i", 0, 0.5, 0.2448]], "relaxed_in": "r²SCAN", "starting_structure": "a calculated one from the Alexandria database"}, "ground_state": {"method": "r²SCAN", "program": "dft", "energy_above_hull_meV_per_atom": 0, "magnetic_order": "antiferromagnetic"}, "notes_on_the_results": {"notes": ["With 2% less and more volume (steps of 0.02 in ln V), and the shape and atoms relaxed, in the same magnetic order, the pressure changes by +3.57 and −3.21 GPa, which is a bulk modulus of 169 GPa. Each 1% of volume changes a by 0.33% and c by 0.34%.", "The integral of the spin density's size, which is 0.84 μB per atom, changes by −1.97% when squeezed and by +1.83% when stretched, so d ln m/d ln V is 0.95."]}, "run_times": {"this_property": ["r²SCAN relaxation in a fixed cell, 5 runs (16 atoms, 392 k-points, spin-polarised): from 29 s (1 step) to 48 s (3 steps) on 16 vCPUs (AMD EPYC), summing to 3.3 min."]}}